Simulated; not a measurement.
{"formula": "CoPd2Pt9", "space_group": "P4/mmm", "property": "electric field gradients and quadrupole couplings", "method": {"name": "r²SCAN", "program": "dft", "known_error": "In our tests on 74 crystals, none a known magnet or with a U, 83 quadrupole couplings lay typically 10% from the measured ones, but small ones can be far off, and in four salts with nearly degenerate d orbitals Fe's Mössbauer splittings were mostly 1.6 to 3 times too large."}, "notes": ["Spin–orbit coupling is left out, which can move the gradients at and beside Pt. In our tests it moved some heavy elements' by next to nothing, and Bi's in Bi₂Se₃ by over half.", "The gradients are those of the magnetic state, whose order, uneven filling of the orbitals or slight distortion can give a site a gradient or an asymmetry that the structure's symmetry forbids.", "The remaining notes are on the crystal's structure and ground state.", "r²SCAN puts the magnetic metals Cr, Fe and Co too low in energy beside many of their compounds, so one that has been made can seem unstable, most of all where that element is among its competing phases.", "r²SCAN can give a metal moments that are too large, or that the real one lacks, and can choose the wrong order."], "caution": "Some of these results are doubtful; see the notes after them.", "structure": {"cell": {"a": 3.898, "c": 11.8}, "sites": [["Co", "1a", 0, 0, 0], ["Pd", "2g", 0, 0, 0.3317], ["Pt", "1c", 0.5, 0.5, 0], ["Pt", "2e", 0, 0.5, 0.5], ["Pt", "2h", 0.5, 0.5, 0.3295], ["Pt", "4i", 0, 0.5, 0.1607]], "relaxed_in": "r²SCAN", "starting_structure": "a calculated one from the Alexandria database"}, "values": {"sites": null}, "ground_state": {"method": "r²SCAN", "program": "dft", "energy_above_hull_meV_per_atom": 1, "magnetic_order": "antiferromagnetic"}, "notes_on_the_results": {"notes": ["The gradients are for atoms at rest. Vzz is the tensor's principal value of largest size, in 10²¹ V/m², and η its asymmetry. A site's number counts its element's sites in the structure's order. None is given as a value, since a gradient at Pt didn't settle.", "At Pt1, Vzz = −6.21 along c and η = 0. A coarser mesh of k-points changes it by 14%.", "At Pt2, Vzz = +3.47 at right angles to c and η = 0.09. A coarser mesh of k-points changes it by 20%.", "The gradient at Pt3 didn't settle, since its Vzz of about +0.46 changes by 0.70 on a coarser mesh of k-points.", "At Pt4, Vzz = −1.95 at right angles to c and η = 0.71. A coarser mesh of k-points changes it by 24%.", "By Löwdin's projections, Pt1's d orbitals hold 8.93 electrons, and dxy + dx²−y² − (dxz + dyz)/2 − dz² is +0.06, with z along the axis of Vzz; Pt2's d orbitals hold 8.96 electrons, and dxy + dx²−y² − (dxz + dyz)/2 − dz² is +0.08, with z along the axis of Vzz; Pt4's d orbitals hold 8.96 electrons, and dxy + dx²−y² − (dxz + dyz)/2 − dz² is +0.08, with z along the axis of Vzz. These counts move charge from anions to cations, so they compare only between sites with like neighbours, and to about 0.03 electron. A positive imbalance makes Vzz more positive, but uneven p orbitals, which aren't counted, often outweigh it.", "Vzz at other sites: Co −2.46, Pd −2.06. Vzz at Co is unsure, since it changes much with the k-points.", "At another element's site that isn't called unsure, a coarser mesh of k-points may change the gradient by up to a quarter, or by 0.04 × 10²¹ V/m² where it is small."]}, "run_times": {"this_property": ["r²SCAN single point with electric field gradients (24 atoms, 512 k-points, spin-polarised, 800 eV cutoff): 10 min on 16 vCPUs (AMD EPYC).", "r²SCAN single point with electric field gradients (24 atoms, 324 k-points, spin-polarised, 800 eV cutoff): 5.3 min on 32 vCPUs (Intel Xeon).", "r²SCAN single point (24 atoms, 324 k-points, spin-polarised): 79 s on 16 vCPUs (AMD EPYC).", "Together these used 5.9 vCPU-hours."]}}